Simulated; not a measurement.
{"formula": "BaSrSi2", "space_group": "Amm2", "property": "relaxed structure and formation energy", "method": {"name": "r²SCAN", "program": "dft", "known_error": "On alloys and other crystals with few anions or none in our tests, it missed measured formation enthalpies by 0.05 eV per atom and volumes by 1.5% on average. Its competing phases and elements may have used any of our builds. Put on one zero, their energies agreed within 0.13 meV per atom in nine of ten, but about one magnetic run in fifty ended in another state."}, "notes": ["A learned potential took the relaxation's first steps, and DFT finished it. No distortion of lower symmetry was looked for, except any that an order of spins or orbitals brings, so the crystal may be unstable against one.", "The hull is built from a list of measured and predicted phases of these elements, in the same method. Most of those were relaxed by a learned potential and then loosely by DFT, which in a few left the potential's cell as it was.", "The states at the Fermi level are averaged over about 0.1 eV.", "A label such as Si1 counts that element's sites, in the structure's order.", "The formation energy is relative to bcc Ba, fcc Sr (ferromagnetic in r²SCAN, unlike the real metal; the moments lower that metal by about 8 meV per Sr atom) and diamond Si."], "structure": {"cell": {"a": 4.099, "b": 4.933, "c": 11.8}, "sites": [["Ba", "2a", 0, 0, 0], ["Sr", "2b", 0.5, 0, 0.2758], ["Si", "2a", 0, 0, 0.7056], ["Si", "2b", 0.5, 0, 0.5855]], "relaxed_in": "r²SCAN", "before_relaxation": {"source": "a calculated one from the Open Quantum Materials Database", "space_group": "Amm2", "cell": {"a": 4.093, "b": 4.921, "c": 11.846}, "sites": [["Ba", "2a", 0, 0, 0], ["Sr", "2b", 0.5, 0, 0.2781], ["Si", "2a", 0, 0, 0.7067], ["Si", "2b", 0.5, 0, 0.5862]]}}, "values": {"formation_energy_eV_per_atom": -0.527, "energy_above_hull_meV_per_atom": 12, "cohesive_energy_eV_per_atom": 3.82, "band_gap_eV": 0.0, "states_at_fermi_level_per_eV_per_atom": 0.27, "unenhanced_sommerfeld_coefficient_mJ_per_K2_per_mol_of_atoms": 0.64, "density_g_per_cm3": 3.91, "volume_Å3_per_atom": 29.83, "magnetic_order": "none", "dimensions_of_bonding": 3, "is_polar": true, "nearest_neighbours_Å": {"Si–Si": 2.49, "Sr–Si": 3.31, "Ba–Si": 3.36}, "neighbours": {"Ba": "7 Si (4 at 3.36, 2 at 3.46 and 1 at 3.47 Å), 6 Sr (2 at 3.85 and 4 at 4.16 Å) and 2 Ba at 4.10 Å", "Sr": "7 Si (4 at 3.31, 2 at 3.34 and 1 at 3.65 Å), 6 Ba (2 at 3.85 and 4 at 4.16 Å) and 2 Sr at 4.10 Å", "Si1": "2 Si at 2.49 Å (111° apart), 4 Sr at 3.31 Å and 3 Ba (2 at 3.46 and 1 at 3.47 Å)", "Si2": "2 Si at 2.49 Å (111° apart), 3 Sr (2 at 3.34 and 1 at 3.65 Å) and 4 Ba at 3.36 Å"}, "lowest_mixture_of_other_formulas": [{"formula": "BaSi", "space_group": "Cmcm", "share_of_atoms": 0.5, "formation_energy_eV_per_atom": -0.531, "structure_is_from": "the Materials Project"}, {"formula": "SrSi", "space_group": "Cmcm", "share_of_atoms": 0.5, "formation_energy_eV_per_atom": -0.547, "structure_is_from": "the Materials Project"}], "energy_above_that_mixture_meV_per_atom": 12}, "notes_on_the_results": {"notes": ["Another structure of this formula, one from our own calculations in space group Pmmn, lies 11 meV per atom below the crystal. That structure has a formation energy of −0.538 eV per atom and 29.6 Å³ per atom, and is listed with 8 atoms in its primitive cell. On its own mesh of k-points, that structure's gap is zero in r²SCAN.", "The relaxed crystal is itself among the listed phases, one from OQMD.", "No moments survive from a start with parallel spins.", "It has no gap, as the valence and conduction bands overlap, by at least 0.58 eV."]}, "run_times": {"relaxation_and_ground_state": ["The learned potential PET-MAD, first guess at the structure, which DFT may not use (4 atoms): 17 s on 4 vCPUs (AMD EPYC).", "r²SCAN single point, 3 runs (4 atoms): from 5 s (240 k-points, light settings) to 9 s (240 k-points, spin-polarised, light settings) on 4 vCPUs (AMD EPYC), summing to 23 s.", "r²SCAN relaxation (4 atoms, 336 k-points, 5 steps): 15 s on 4 vCPUs (AMD EPYC).", "r²SCAN relaxation (4 atoms, 1,760 k-points, 5 steps): 17 s on 16 vCPUs (AMD EPYC).", "r²SCAN single point with band energies, 3 runs (4 atoms, 384 k-points): from 10 s (bands at 17 k-points) to 26 s (bands at 304 k-points) on 4 vCPUs (AMD EPYC), summing to 46 s.", "r²SCAN single point with band energies (4 atoms, 384 k-points, bands at 979 k-points): 13 s on 16 vCPUs (AMD EPYC).", "Together these used 15 vCPU-minutes."]}}